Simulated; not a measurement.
{"formula": "Sr4Ta2O9", "space_group": "P6_3/m", "property": "surface energy and band edges", "of": {"face": "(1 0 -1 1)", "terminations": ["O, with Sr at 0.08 Å and SrO2 at 1.16 Å beneath it as cut", "O, with Sr at 0.08 Å, Sr at 0.23 Å and SrO2 at 1.16 Å beneath it as cut"]}, "method": {"name": "r²SCAN on a slab", "program": "dft"}, "notes": ["The cut isn't flat, but goes round some atoms.", "The cut breaks 19.6 Sr–O (2.46 to 2.97 Å) bonds per nm², for the two new faces together.", "The slab's two sides differ, so its energy and stress are their means, and any pair of numbers is in the order of the terminations.", "The slab is bare and stoichiometric. A learned potential (PET-OMat) chose its cut.", "The values leave out spin–orbit coupling.", "The remaining notes are on the crystal's structure and ground state.", "In a wide-gap oxide of Ti, V, Nb, Ta, Mo or W, the gap in r²SCAN is typically 0 to 15% below the measured edge of absorption, by our tests."], "caution": "Some of these results are doubtful; see the notes after them.", "values": {"mean_surface_energy_J_per_m2": null, "ionisation_energy_eV": null, "electron_affinity_eV": null}, "structure": {"cell": {"a": 5.885, "c": 15.69}, "sites": [["Sr", "2a", 0, 0, 0.25], ["Sr", "2b", 0, 0, 0], ["Sr", "4f", "1/3", "2/3", 0.1375], ["Ta", "4f", "1/3", "2/3", 0.6548], ["O", "6h", 0.4495, 0.04, 0.25], ["O", "12i", 0.0823, 0.3506, 0.6029]], "relaxed_in": "r²SCAN", "starting_structure": "a calculated one from the Alexandria database", "slab": {"atoms": 150, "thickness_A": 24.2, "surface_cell": {"a": 5.89, "b": 16.76, "gamma": 79.9}}}, "ground_state": {"method": "r²SCAN", "program": "dft", "energy_above_hull_meV_per_atom": 7, "magnetic_order": "none"}, "notes_on_the_results": {"notes": ["As cut, the slab has an electric field inside, from a polar cut or from charge that passes between its sides, and it wasn't relaxed. Another termination of this face needn't have one. Such a field tilts a slab's levels, and makes its energy depend on its thickness. So its figures are unreliable, and none is given as a value.", "The remaining notes are on the crystal's structure and ground state.", "The crystal lies 7 meV per atom above another structure of this formula, one from Alexandria in space group P2_1/c."], "on_the_method": {"known_error": "None applies, since it gives no value."}}, "run_times": {"this_property": ["The learned potential PET-OMat, first guess at the structure, which DFT may not use (30 atoms): 11 s on 4 vCPUs (Intel Xeon).", "The learned potential PET-OMat, screening and relaxations of candidate slabs, 5 runs: from 2.7 min (at most 128 atoms, 1 face) to 14 min (at most 128 atoms, 10 faces) on 16 vCPUs (AMD EPYC), summing to 41 min.", "r²SCAN relaxation in a fixed cell, 7 runs (cell with vacuum): from 35 s (60 atoms, 6 k-points, 7 steps) to 2.4 min (150 atoms, 3 k-points, 12 steps) on 16 vCPUs (AMD EPYC), summing to 9.5 min.", "r²SCAN single point, 12 runs: from 15 s (60 atoms, 16 k-points) to 15 min (150 atoms, 40 k-points, cell with vacuum) on 16 vCPUs (AMD EPYC), summing to 29 min.", "r²SCAN single point, 3 runs (30 atoms): from 29 s to 34 s (both of those: 40 k-points) on 4 vCPUs (AMD EPYC), summing to 96 s.", "r²SCAN single point with band energies, 3 runs (8 k-points, cell with vacuum): from 2.5 min (120 atoms, bands at 22 k-points) to 4.4 min (150 atoms, bands at 14 k-points) on 16 vCPUs (AMD EPYC), summing to 10 min.", "r²SCAN single point with band energies (30 atoms, 32 k-points, bands at 1 k-point): 14 s on 4 vCPUs (AMD EPYC).", "HSE06 single point with band energies (30 atoms, 32 k-points, bands at 2 k-points): 47 s on 16 vCPUs (AMD EPYC).", "HSE06 single point (90 atoms, 3 k-points, cell with vacuum): 2.0 min on 16 vCPUs (AMD EPYC).", "Together these used 25 vCPU-hours.", "These runs were for 5 cuts of its faces together."]}}